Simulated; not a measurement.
{"formula": "Sr3MgGe2O8", "space_group": "C2/c", "property": "electronic permittivity and Born charges", "method": {"name": "HSE06 perturbation theory, with the ions held, on the structure from r²SCAN", "program": "dft", "known_error": "In our tests of HSE06 on 19 crystals without moments, the electronic permittivity was typically 2% from the measured one, and at worst 35% too low."}, "notes": ["The indices and the reflectance, at normal incidence, hold well below the gap and above the vibrations, and the polarisability is by Clausius and Mossotti's relation. A single permittivity is a mean over directions, and the single index and the reflectance follow from the mean electronic permittivity. The principal indices are listed lowest first, and the birefringence is their spread.", "Tensors have x along a and y in the plane of a and b, and a Born tensor is that of the atom at its site's listed position, with a row for each direction of the field. An element's sites are numbered in the structure's order.", "The structure's stability wasn't tested in HSE06.", "The remaining notes are on the crystal's structure and ground state.", "The gap in r²SCAN is typically 20 to 30% too narrow, by our tests."], "caution": "Some of these results are doubtful; see the notes after them.", "structure": {"cell": {"a": 9.614, "b": 5.608, "c": 14.072, "beta": 90.97}, "sites": [["Sr", "4e", 0, 0.0624, 0.25], ["Sr", "8f", 0.1732, 0.4804, 0.5846], ["Mg", "4a", 0, 0, 0], ["Ge", "8f", 0.1592, 0.4819, 0.8616], ["O", "8f", 0.0609, 0.2234, 0.8812], ["O", "8f", 0.0748, 0.2878, 0.4259], ["O", "8f", 0.1784, 0.4051, 0.2484], ["O", "8f", 0.1826, 0.0507, 0.075]], "relaxed_in": "r²SCAN", "starting_structure": "a guess, made by putting other elements into another crystal's structure, and relaxing or resizing it with learned potentials"}, "values": {"electronic_permittivity": 3.13, "refractive_index": 1.77, "principal_refractive_indices": [1.754, 1.77, 1.786], "birefringence": 0.031, "reflectance_below_the_gap": 0.077, "electronic_polarisability_Å3_per_formula_unit": 18.8, "electronic_permittivity_tensor": [[3.08, 0, 0], [0, 3.13, 0], [0, 0, 3.19]], "born_charges_e": [{"site": "Sr1", "mean": 2.51, "tensor": [[2.45, 0, 0.14], [0, 2.64, 0], [0.1, 0, 2.45]]}, {"site": "Sr2", "mean": 2.51, "tensor": [[2.4, 0.02, -0.03], [0, 2.42, 0.06], [-0.02, 0.19, 2.71]]}, {"site": "Mg", "mean": 2.33, "tensor": [[2.36, 0.03, -0.04], [-0.03, 2.35, -0.08], [0.09, 0.13, 2.29]]}, {"site": "Ge", "mean": 2.97, "tensor": [[2.85, -0.11, 0], [-0.09, 2.97, -0.06], [-0.02, -0.03, 3.1]]}, {"site": "O1", "mean": -1.96, "tensor": [[-1.89, -0.3, 0.08], [-0.29, -2.28, 0.04], [0.06, -0.02, -1.7]]}, {"site": "O2", "mean": -2.03, "tensor": [[-1.92, -0.24, 0.16], [-0.24, -2.16, 0.27], [0.13, 0.27, -2.01]]}, {"site": "O3", "mean": -1.92, "tensor": [[-1.56, -0.11, 0.1], [-0.15, -1.65, -0.2], [0.06, -0.18, -2.55]]}, {"site": "O4", "mean": -2.0, "tensor": [[-2.28, 0.09, -0.36], [0.08, -1.8, 0], [-0.3, -0.04, -1.91]]}]}, "ground_state": {"method": "r²SCAN", "program": "dft", "energy_above_hull_meV_per_atom": 1, "magnetic_order": "none"}, "notes_on_the_results": {"notes": ["Those differ slightly, which adds to the error of any difference between the runs, and can by itself fail a check.", "The field's k-mesh was a little too coarse. So HSE06's response is corrected by two thirds of the change that r²SCAN shows from that mesh to a converged one, since HSE06's electronic permittivity changed by about that share in our tests. Uncorrected, the mean electronic permittivity is 3.12."]}, "run_times": {"this_property": ["HSE06 single point (28 atoms, 9 k-points): 21 s on 16 vCPUs (Intel Xeon).", "HSE06 DFPT permittivity and Born charges with their ground state (28 atoms, 9 k-points): 14 min on 16 vCPUs (Intel Xeon).", "r²SCAN DFPT permittivity and Born charges with their ground state (28 atoms, 9 k-points): 2.1 min on 16 vCPUs (Intel Xeon).", "r²SCAN DFPT permittivity and Born charges with their ground state (28 atoms, 32 k-points, further k-points of its own for the field's response): 38 s on 16 vCPUs (Intel Xeon).", "Together these used 4.4 vCPU-hours."]}}